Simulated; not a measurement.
{"formula": "TiTaAl", "space_group": "Pnma", "property": "orbital make-up of the electronic states", "method": {"name": "r²SCAN, with Löwdin's projections of the states", "program": "our DFT code", "known_error": "In our tests on 61 crystals, our DFT code and VASP agreed within 0.05 eV on a centre and 1 point on a share nine times in ten, but another choice of orbitals often changes a share by 10 to 60% of itself, and typically moves a centre by 0.1 eV, or by 0.3 for an early metal's d and 0.7 for a metal's p."}, "notes": ["Our DFT code projects the states on free atoms' orbitals, made orthogonal by Löwdin's method, and our own script averages over energy, so counts and shares are approximate.", "A shell's centre is the mean energy of the middle 80% of its filled states, over all its element's atoms, and its marks are the means around their 10% and 90% points. Its count includes its share of the bonds, so a formally empty shell has one too.", "Energies are from the Fermi level, and states are counted down to −17 eV. A shell may have gaps between its marks, so its centre is a mean and needn't be a level. Weight in a distant band can pull a mark far out, and the centre too.", "Densities of states are of both spins, and are converged to about 5%, except beside narrow peaks and in dips. Those at the Fermi level are averaged over about 0.1 eV, so beside a steep edge they take in its tail.", "The rest of the states lies in shells that aren't named, such as most elements' outer s, or in no orbital, as between the atoms. Most metals' empty p shells aren't projected on, so their neighbours' counts and shares take in part of that weight.", "These states are calculated without spin–orbit coupling, which would split Ta 5d."], "caution": "The crystal's structure or ground state is in some doubt; see the notes after the results.", "structure": {"cell": {"a": 5.335, "b": 4.487, "c": 8.423}, "sites": [["Ti", "4c", 0.1129, 0.25, 0.1882], ["Ta", "4c", 0.1538, 0.25, 0.5243], ["Al", "4c", 0.1789, 0.25, 0.8513]], "relaxed_in": "r²SCAN", "starting_structure": "a calculated one from the Open Quantum Materials Database"}, "values": {"filled_shells": {"Ti 3d": {"electrons_per_atom": 2.9, "centre_eV": -1.35, "lower_mark_eV": -3.6, "upper_mark_eV": -0.3}, "Ta 5d": {"electrons_per_atom": 4.2, "centre_eV": -1.7, "lower_mark_eV": -4.1, "upper_mark_eV": -0.4}, "Al 3p": {"electrons_per_atom": 2.4, "centre_eV": -2.57, "lower_mark_eV": -5.5, "upper_mark_eV": -0.6}}, "states_at_the_fermi_level_per_eV_per_atom": 0.68, "mean_states_per_eV_per_atom_in_ranges_from_the_fermi_level": {"−1.5 to 0 eV": 1.14, "−0.3 to 0 eV": 0.84, "0 to 0.3 eV": 0.6, "0 to 1.5 eV": 0.66}, "shares_at_the_fermi_level_percent": {"Ti 3d": 43, "Ta 5d": 36, "Al 3p": 13, "the rest": 8}, "states_at_the_fermi_level_per_eV_per_atom_of_its_element": {"Ti 3d": 0.87, "Ta 5d": 0.72, "Al 3p": 0.26}}, "ground_state": {"method": "r²SCAN", "program": "our DFT code", "energy_above_hull_meV_per_atom": 64, "magnetic_order": "none"}, "notes_on_the_results": {"notes": ["Within 1.5 eV of the Fermi level the density of states, per eV and atom and averaged over about 0.1 eV, is highest (1.64) at −0.80 eV. It stays above half of that from −1.63 to −0.43 eV, which reaches beyond those 1.5 eV. Within 1.5 eV of the Fermi level it is lowest (0.33) at +0.65 eV.", "The remaining notes are on the crystal's structure and ground state.", "The crystal lies 64 meV per atom above another structure of this formula, one built by analogy with a form of TiTaGa, in space group P6_3/mmc."]}, "run_times": {"this_property": ["Our DFT code, r²SCAN single point with density of states (12 atoms, 280 k-points, 1,440-point k-mesh for the density of states): 34 s on 16 vCPUs (Intel Xeon)."]}}